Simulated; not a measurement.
{"material": "monolayer MoS₂ on Nb(110)", "family": "contacts to monolayer semiconductors", "design": {"channel": "MoS2", "contact": "Nb", "face": null}, "system": "monolayer MoS₂ on Nb(110)", "channel": "MoS₂", "contact": "Nb", "contact_structure": "bcc", "contact_face": "(110)", "method": "One unstrained sheet on a slab of the contact, relaxed in r²SCAN+rVV10 by our DFT code, with 0.1 eV of Gaussian smearing, from a structure that the learned potential PET-MAD had chosen and relaxed. The free sheet's HSE06 band edges, with spin–orbit shifts from r²SCAN in VASP, are placed by the electrostatic potential at the sheet's innermost atoms. The values are the cells' weighted mean.", "check_against_measurements": {"summary": "Against published spectra of 18 monolayers on clean conductors (such as those of Bruix et al.), hole barriers were 0.20 eV off (root mean square, and 0.64 at worst), and the change from one channel to another 0.13 eV off, while three monolayer transistors' electron barriers (Xing et al. and Liu et al.) were 0.16 to 0.63 eV under the calculated ones. The change from one contact to another is much less sure: in those spectra it was 0.23 eV off, no better than predicting no change (0.20), and in devices, mostly of thicker flakes that were calculated as one sheet, it was 0.34 eV off against 0.42, a gain that rests on one laboratory's series, with only 5 of 14 large calculated changes measured at half their size or more. One more measured contact gave no result, as its relaxation didn't settle. A later comparison, with one spectrum each of MoSSe, WSSe, PtTe₂, phosphorene, arsenene and PbI₂ (such as that of Sakano et al.), was worse: their hole barriers were 0.38 eV off (0.73 for phosphorene), and a change of channel 0.41 eV, against 0.73 for predicting none. Beyond those, only the dichalcogenides of Mo and W, PtSe₂, InSe and GaSe were compared. The other properties, the metallic compounds and most of the other contacts weren't.", "properties": {"electron barrier": {"bar": "missed, with an error of 0.23 eV in a change of contact in spectra, against 0.20 for predicting no change, though it met the bar in devices and, over all the spectra, for a change of channel", "least_change_taken_as_resolved": "0.45 eV"}, "hole barrier": {"bar": "missed, with an error of 0.23 eV in a change of contact in spectra, against 0.20 for predicting no change, though it met the bar in devices and, over all the spectra, for a change of channel", "least_change_taken_as_resolved": "0.45 eV"}}, "failed": {"a barrier's change between two contacts, against spectra": "an error in a change of 0.23 eV, against a bar of 0.40 and 0.20 for predicting no change, though it beat that against devices"}}, "limits": "This is an ideal, clean and static contact to an undoped sheet, unlike a metal that is evaporated straight onto one. The free sheet's edges are moved rigidly, which leaves out the contact's screening of the gap and the mixing of their states. Barriers read from transistors can be far lower. Only Fe, Co and Ni have spin, and no charge density wave is looked for. The sheet can shift one thin slab's work function by up to about 0.3 eV.", "caution": "Some of these results are doubtful; see the notes after them.", "definitions": "The electron barrier is the sheet's conduction edge less the Fermi level, and the hole barrier the Fermi level less its valence edge. The spacing is between the two facing planes of atoms. The work of separation parts the two without letting either relax.", "free_sheet": {"lattice_A": [3.172, 3.172], "ionisation_energy_eV": 6.305, "electron_affinity_eV": 4.228}, "values": {"electron_barrier_eV": 0.819, "hole_barrier_eV": 1.258, "work_function_of_slab_underside_eV": 4.684, "vacuum_level_change_on_adding_sheet_eV": 0.213, "rigid_work_of_separation_J_per_m2": 2.41, "spacing_between_outer_planes_A": 1.971}, "cells": [{"contact_thickness": "4 planes", "contact_strains": [0.0245, -0.015], "area_A2": 69.72, "weight": 0.5, "values": {"electron_barrier_eV": 0.828, "hole_barrier_eV": 1.25, "work_function_of_slab_underside_eV": 4.691, "vacuum_level_change_on_adding_sheet_eV": 0.214, "rigid_work_of_separation_J_per_m2": 2.388, "spacing_between_outer_planes_A": 1.976}, "largest_force_eV_per_A": 0.03, "structure_from_learned_potential": {"cell_A": [[0.0, 5.495, 0.0], [-12.689, 0.0, 0.0], [0.0, 0.0, 26.291]], "symbols": ["Mo", "S", "S", "Mo", "S", "S", "Mo", "S", "S", "Mo", "S", "S", "Mo", "S", "S", "Mo", "S", "S", "Mo", "S", "S", "Mo", "S", "S", "Nb", "Nb", "Nb", "Nb", "Nb", "Nb", "Nb", "Nb", "Nb", "Nb", "Nb", "Nb", "Nb", "Nb", "Nb", "Nb", "Nb", "Nb", "Nb", "Nb", "Nb", "Nb", "Nb", "Nb", "Nb", "Nb", "Nb", "Nb", "Nb", "Nb", "Nb", "Nb", "Nb", "Nb", "Nb", "Nb"], "positions_A": [[-21.863, 5.566, 17.51], [-21.896, 7.384, 19.025], [-21.822, 7.481, 15.743], [-23.512, 8.292, 17.512], [-23.419, 10.119, 19.04], [-23.458, 10.189, 15.804], [-18.641, 5.582, 17.679], [-18.708, 7.381, 19.235], [-18.583, 7.363, 16.028], [-20.212, 8.276, 17.588], [-20.319, 10.13, 19.095], [-20.152, 10.174, 15.919], [-15.505, 5.574, 17.683], [-15.464, 7.308, 19.291], [-15.551, 7.221, 15.916], [-17.03, 8.175, 17.713], [-17.071, 10.08, 19.22], [-17.076, 10.022, 16.094], [-12.314, 5.586, 17.56], [-12.292, 7.35, 19.134], [-12.405, 7.315, 15.823], [-13.961, 8.103, 17.626], [-13.86, 10.043, 19.102], [-13.964, 9.972, 15.938], [-2.869, 5.033, 14.05], [-1.402, 2.568, 14.066], [0.074, 0.002, 14.079], [-5.658, 4.311, 13.913], [-4.304, 1.914, 13.88], [-8.421, 3.607, 13.863], [-7.085, 1.18, 13.955], [-11.152, 2.963, 14.033], [-9.832, 0.499, 13.848], [-2.115, 0.916, 11.621], [-0.705, 3.968, 11.621], [-11.984, 1.526, 11.621], [-4.935, 0.305, 11.621], [-3.525, 3.358, 11.621], [-7.754, 5.189, 11.621], [-6.345, 2.747, 11.621], [-10.574, 4.579, 11.621], [-9.164, 2.137, 11.621], [-1.41, 2.442, 9.24], [0.0, 0.0, 9.24], [-11.279, 3.052, 9.24], [-4.23, 1.832, 9.24], [-2.82, 4.884, 9.24], [-7.05, 1.221, 9.24], [-5.64, 4.274, 9.24], [-9.869, 0.61, 9.24], [-8.46, 3.663, 9.24], [-0.705, 3.968, 7.0], [-11.984, 1.526, 7.0], [-10.574, 4.579, 7.0], [-3.525, 3.358, 7.0], [-2.115, 0.916, 7.0], [-6.345, 2.747, 7.0], [-4.935, 0.305, 7.0], [-9.164, 2.137, 7.0], [-7.754, 5.189, 7.0]]}, "structure_after_dft": {"cell_A": [[0.0, 5.495, 0.0], [-12.689, 0.0, 0.0], [0.0, 0.0, 26.291]], "symbols": ["Mo", "S", "S", "Mo", "S", "S", "Mo", "S", "S", "Mo", "S", "S", "Mo", "S", "S", "Mo", "S", "S", "Mo", "S", "S", "Mo", "S", "S", "Nb", "Nb", "Nb", "Nb", "Nb", "Nb", "Nb", "Nb", "Nb", "Nb", "Nb", "Nb", "Nb", "Nb", "Nb", "Nb", "Nb", "Nb", "Nb", "Nb", "Nb", "Nb", "Nb", "Nb", "Nb", "Nb", "Nb", "Nb", "Nb", "Nb", "Nb", "Nb", "Nb", "Nb", "Nb", "Nb"], "positions_A": [[-21.967, 5.486, 17.504], [-22.029, 7.305, 19.029], [-21.897, 7.452, 15.76], [-23.563, 8.236, 17.436], [-23.56, 10.033, 18.992], [-23.537, 10.136, 15.778], [-18.76, 5.426, 17.693], [-18.805, 7.277, 19.22], [-18.754, 7.214, 16.09], [-20.348, 8.2, 17.619], [-20.453, 10.047, 19.142], [-20.295, 10.054, 16.011], [-15.607, 5.371, 17.59], [-15.538, 7.214, 19.138], [-15.667, 7.165, 15.959], [-17.177, 8.145, 17.668], [-17.156, 9.986, 19.214], [-17.236, 9.929, 16.06], [-12.453, 5.444, 17.456], [-12.403, 7.261, 18.999], [-12.469, 7.271, 15.8], [-14.03, 8.14, 17.506], [-13.959, 9.967, 19.056], [-14.068, 9.945, 15.859], [-2.894, 5.03, 13.97], [-1.446, 2.551, 14.058], [0.044, -0.025, 14.051], [-5.628, 4.369, 13.855], [-4.28, 1.954, 13.893], [-8.357, 3.606, 13.872], [-6.992, 1.264, 13.851], [-11.154, 2.927, 14.012], [-9.762, 0.469, 13.885], [-2.115, 0.916, 11.623], [-0.705, 3.968, 11.623], [-11.984, 1.526, 11.623], [-4.935, 0.305, 11.623], [-3.525, 3.358, 11.623], [-7.754, 5.189, 11.623], [-6.345, 2.747, 11.623], [-10.574, 4.579, 11.623], [-9.164, 2.137, 11.623], [-1.41, 2.442, 9.29], [0.0, 0.0, 9.29], [-11.279, 3.052, 9.29], [-4.23, 1.832, 9.29], [-2.82, 4.884, 9.29], [-7.05, 1.221, 9.29], [-5.64, 4.274, 9.29], [-9.869, 0.61, 9.29], [-8.46, 3.663, 9.29], [-0.705, 3.968, 7.071], [-11.984, 1.526, 7.071], [-10.574, 4.579, 7.071], [-3.525, 3.358, 7.071], [-2.115, 0.916, 7.071], [-6.345, 2.747, 7.071], [-4.935, 0.305, 7.071], [-9.164, 2.137, 7.071], [-7.754, 5.189, 7.071]]}}, {"contact_thickness": "5 planes", "contact_strains": [0.0245, -0.015], "area_A2": 69.72, "weight": 0.5, "values": {"electron_barrier_eV": 0.811, "hole_barrier_eV": 1.266, "work_function_of_slab_underside_eV": 4.677, "vacuum_level_change_on_adding_sheet_eV": 0.213, "rigid_work_of_separation_J_per_m2": 2.432, "spacing_between_outer_planes_A": 1.967}, "largest_force_eV_per_A": 0.032, "structure_from_learned_potential": {"cell_A": [[0.0, 5.495, 0.0], [-12.689, 0.0, 0.0], [0.0, 0.0, 28.63]], "symbols": ["Mo", "S", "S", "Mo", "S", "S", "Mo", "S", "S", "Mo", "S", "S", "Mo", "S", "S", "Mo", "S", "S", "Mo", "S", "S", "Mo", "S", "S", "Nb", "Nb", "Nb", "Nb", "Nb", "Nb", "Nb", "Nb", "Nb", "Nb", "Nb", "Nb", "Nb", "Nb", "Nb", "Nb", "Nb", "Nb", "Nb", "Nb", "Nb", "Nb", "Nb", "Nb", "Nb", "Nb", "Nb", "Nb", "Nb", "Nb", "Nb", "Nb", "Nb", "Nb", "Nb", "Nb", "Nb", "Nb", "Nb", "Nb", "Nb", "Nb", "Nb", "Nb", "Nb"], "positions_A": [[-17.634, 3.736, 19.848], [-17.668, 5.553, 21.364], [-17.593, 5.648, 18.083], [-19.284, 6.46, 19.85], [-19.191, 8.288, 21.378], [-19.23, 8.356, 18.143], [-14.411, 3.75, 20.017], [-14.479, 5.551, 21.573], [-14.354, 5.533, 18.368], [-15.985, 6.445, 19.928], [-16.091, 8.299, 21.435], [-15.923, 8.343, 18.259], [-11.278, 3.745, 20.022], [-11.236, 5.479, 21.63], [-11.324, 5.393, 18.258], [-12.802, 6.347, 20.052], [-12.842, 8.251, 21.561], [-12.847, 8.194, 18.433], [-8.086, 3.756, 19.897], [-8.065, 5.519, 21.473], [-8.177, 5.485, 18.161], [-9.732, 6.273, 19.964], [-9.632, 8.213, 21.439], [-9.737, 8.144, 18.276], [-2.857, 4.842, 16.292], [-1.43, 2.476, 16.25], [-0.074, 0.078, 16.215], [-5.604, 4.164, 16.183], [-4.194, 1.775, 16.199], [-8.388, 3.665, 16.415], [-6.926, 1.132, 16.368], [-11.328, 3.196, 16.381], [-9.862, 0.734, 16.402], [-2.115, 0.916, 13.97], [-0.705, 3.968, 13.97], [-11.984, 1.526, 13.97], [-4.935, 0.305, 13.97], [-3.525, 3.358, 13.97], [-7.754, 5.189, 13.97], [-6.345, 2.747, 13.97], [-10.574, 4.579, 13.97], [-9.164, 2.137, 13.97], [-1.41, 2.442, 11.609], [0.0, 0.0, 11.609], [-11.279, 3.052, 11.609], [-4.23, 1.832, 11.609], [-2.82, 4.884, 11.609], [-7.05, 1.221, 11.609], [-5.64, 4.274, 11.609], [-9.869, 0.61, 11.609], [-8.46, 3.663, 11.609], [-0.705, 3.968, 9.23], [-11.984, 1.526, 9.23], [-10.574, 4.579, 9.23], [-3.525, 3.358, 9.23], [-2.115, 0.916, 9.23], [-6.345, 2.747, 9.23], [-4.935, 0.305, 9.23], [-9.164, 2.137, 9.23], [-7.754, 5.189, 9.23], [0.0, 0.0, 7.0], [-11.279, 3.052, 7.0], [-9.869, 0.61, 7.0], [-2.82, 4.884, 7.0], [-1.41, 2.442, 7.0], [-5.64, 4.274, 7.0], [-4.23, 1.832, 7.0], [-8.46, 3.663, 7.0], [-7.05, 1.221, 7.0]]}, "structure_after_dft": {"cell_A": [[0.0, 5.495, 0.0], [-12.689, 0.0, 0.0], [0.0, 0.0, 28.63]], "symbols": ["Mo", "S", "S", "Mo", "S", "S", "Mo", "S", "S", "Mo", "S", "S", "Mo", "S", "S", "Mo", "S", "S", "Mo", "S", "S", "Mo", "S", "S", "Nb", "Nb", "Nb", "Nb", "Nb", "Nb", "Nb", "Nb", "Nb", "Nb", "Nb", "Nb", "Nb", "Nb", "Nb", "Nb", "Nb", "Nb", "Nb", "Nb", "Nb", "Nb", "Nb", "Nb", "Nb", "Nb", "Nb", "Nb", "Nb", "Nb", "Nb", "Nb", "Nb", "Nb", "Nb", "Nb", "Nb", "Nb", "Nb", "Nb", "Nb", "Nb", "Nb", "Nb", "Nb"], "positions_A": [[-17.724, 3.64, 19.829], [-17.792, 5.461, 21.353], [-17.663, 5.597, 18.079], [-19.33, 6.391, 19.763], [-19.322, 8.191, 21.316], [-19.303, 8.29, 18.103], [-14.526, 3.578, 20.011], [-14.57, 5.431, 21.539], [-14.521, 5.368, 18.408], [-16.112, 6.357, 19.94], [-16.214, 8.202, 21.466], [-16.057, 8.203, 18.322], [-11.367, 3.527, 19.913], [-11.303, 5.369, 21.462], [-11.426, 5.317, 18.277], [-12.941, 6.294, 19.987], [-12.92, 8.138, 21.532], [-12.995, 8.083, 18.382], [-8.218, 3.601, 19.781], [-8.17, 5.417, 21.325], [-8.234, 5.43, 18.123], [-9.797, 6.295, 19.831], [-9.722, 8.123, 21.381], [-9.83, 8.098, 18.179], [-2.779, 4.912, 16.179], [-1.414, 2.528, 16.188], [-0.06, 0.117, 16.23], [-5.541, 4.115, 16.21], [-4.14, 1.753, 16.197], [-8.412, 3.629, 16.377], [-6.928, 1.082, 16.334], [-11.352, 3.201, 16.306], [-9.9, 0.716, 16.387], [-2.115, 0.916, 13.946], [-0.705, 3.968, 13.946], [-11.984, 1.526, 13.946], [-4.935, 0.305, 13.946], [-3.525, 3.358, 13.946], [-7.754, 5.189, 13.946], [-6.345, 2.747, 13.946], [-10.574, 4.579, 13.946], [-9.164, 2.137, 13.946], [-1.41, 2.442, 11.645], [0.0, 0.0, 11.645], [-11.279, 3.052, 11.645], [-4.23, 1.832, 11.645], [-2.82, 4.884, 11.645], [-7.05, 1.221, 11.645], [-5.64, 4.274, 11.645], [-9.869, 0.61, 11.645], [-8.46, 3.663, 11.645], [-0.705, 3.968, 9.302], [-11.984, 1.526, 9.302], [-10.574, 4.579, 9.302], [-3.525, 3.358, 9.302], [-2.115, 0.916, 9.302], [-6.345, 2.747, 9.302], [-4.935, 0.305, 9.302], [-9.164, 2.137, 9.302], [-7.754, 5.189, 9.302], [0.0, 0.0, 7.089], [-11.279, 3.052, 7.089], [-9.869, 0.61, 7.089], [-2.82, 4.884, 7.089], [-1.41, 2.442, 7.089], [-5.64, 4.274, 7.089], [-4.23, 1.832, 7.089], [-8.46, 3.663, 7.089], [-7.05, 1.221, 7.089]]}}], "notes_on_the_results": {"notes": ["the sheet is bound by over 2 J/m², so mixed states probably fill its gap, and the barriers only say where the free sheet's edges would lie"]}, "run_times": ["starting structure from the learned potential PET-MAD, 2 runs (60 to 69 atoms): 40 to 54 s each on 16 vCPUs (AMD EPYC).", "r²SCAN+rVV10 relaxation in our DFT code, 2 runs (60 to 69 atoms): 765 to 1,394 s each on 16 vCPUs (AMD EPYC, Intel Xeon).", "r²SCAN+rVV10 single point in our DFT code (60 atoms): 146 s on 16 vCPUs (AMD EPYC).", "r²SCAN+rVV10 single points on the whole and its two parts in our DFT code, 2 runs (60 to 69 atoms): 140 to 297 s each on 16 vCPUs (AMD EPYC, Intel Xeon).", "r²SCAN+rVV10 single point in our DFT code (69 atoms): 68 s on 60 vCPUs (AMD EPYC)."]}